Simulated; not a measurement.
{"series": "interstitial O in a stack of Al₂O₃ on Al₀.₂₅Ga₀.₇₅N(0001), by its depth at interface 2, the N face, (000-1), of Al₀.₂₅Ga₀.₇₅N under Al₂O₃", "what_changes": "its depth, and with it the local bonds and strain, and the potential of any built-in field, which in a glass is an accident of this small cell", "about": "These values are gathered from the members' own records, and the series may have further members that aren't given here. A pair of members is compared in the methods that have both. The methods disagree on it if two put it in opposite orders, each by more than any stated margin, and it's otherwise too close to tell if one is within that margin. Signs are counted likewise. A percentage is null where the mean size is within the margin. Agreement between methods doesn't show that they're right.", "quantities": [{"quantity": "the formation energy of charge −2, in eV, with atoms exchanged with their elements and the Fermi level at the valence edge of Al₀.₂₅Ga₀.₇₅N", "methods_and_checks": ["Plane-wave PAW DFT, with waves that fade out about a cutoff of 510 eV and end at 561, the one k-point (¼, ¼, ¼) and 0.01 eV of Gaussian smearing. The meta-GGA r²SCAN and the screened hybrid HSE06 each relaxed all the atoms, at a fixed lattice. Each cell is a periodic stack of 200 to 350 atoms or so, and a charge's images are corrected for in a model of layered dielectrics. Each charge has the lowest form that a search found near that site with the charge kept at the defect. Where a level lies outside the stack's gap, one of its charges is only metastable, and may lie several eV over a form that gives its carrier to the bands. A layer's band edges are calculated apart, in the same functional on a k-mesh, and lined up by the potential at its inner atoms. They are the bulk material's, and lack a thin layer's confinement, though a monolayer's are those of the lone sheet. A crystal's have r²SCAN's shift from spin–orbit coupling, which nothing else has, and a glass's lie in the tails of its bands. Against 10 measured levels of dangling bonds at Si and SiC under SiO₂, HSE06 was 0.58 eV off on average (28% of the gap). That failed our check, as it did no better between like cases than predicting no change. On Si its +1/0 levels were on average 0.31 eV too low (28%), and its 0/−1 levels 0.13 eV too high (12%). On SiC those of a C adatom over a second-layer C, which may not be the measured centre, were 2.01 eV too high (62%). On the hollow site, which was tried afterwards, its +1/0 level was 0.43 eV too low (13%), and its 0/−1 level 0.92 eV too high (28%). Against 46 measured levels of main-group defects in bulk crystals, placed in the middle of such stacks' channels, HSE06 gave a value for 43, and was 0.13 eV off on average (7% of the gap). That missed our marks, but beat predicting no change between like cases. Against 24 measured levels of transition metals placed likewise, HSE06 was 0.18 eV off on average (13% of the gap). That passed our check. Against 9 measured levels in insulators, which are less surely assigned, HSE06 gave a value for 7, and was 0.54 eV off on average (8% of the insulator's calculated gap), mostly too low. That missed our marks, but beat predicting no change between like cases. Against 36 measured valence offsets at insulators, HSE06 was 0.73 eV off on average (36% of their size), mostly too low. That missed our marks, but beat predicting no change between like cases. HSE06's isotropic hyperfine couplings were a median of 22% from 9 measured ones. That missed our marks, but beat predicting no change between like cases. On Al₂O₃ on Al₀.₂₅Ga₀.₇₅N(0001): The disorder of so small a cell leaves a built-in field of about 0.6 V/nm in the film, in HSE06, which shifts its levels with depth. The Al₂O₃ has partly ordered, following the crystal, with its O in five planes, so it is no true glass, though its band edges are taken as the glass's."], "members": [{"member": "5.2 Å into the amorphous Al₂O₃ from interface 1, the Ga face, (0001), of Al₀.₂₅Ga₀.₇₅N under Al₂O₃ (started beside O263)", "note": "In HSE06's charge −1 the added atom has displaced one of the stack's own, which leaves O263 as the interstitial. In a cell of twice the area, charge −2 relaxed to other bonds, which is part of its change there.", "HSE06": 3.62, "HISS": 4.24, "r²SCAN": 2.13}, {"member": "5.2 Å into the amorphous Al₂O₃ from interface 1, the Ga face, (0001), of Al₀.₂₅Ga₀.₇₅N under Al₂O₃ (started beside O254)", "note": "In HSE06's charge +2, +1, 0 and −2 the added atom has displaced one of the stack's own, which leaves O243 or O263 as the interstitial. In a cell of twice the area, charge −2 relaxed to other bonds, which is part of its change there.", "HSE06": 3.64, "HISS": 4.28, "r²SCAN": 2.17}, {"member": "4.9 Å into the amorphous Al₂O₃ from interface 2, the N face, (000-1), of Al₀.₂₅Ga₀.₇₅N under Al₂O₃ (started beside O184)", "HSE06": 3.69, "HISS": 4.31, "r²SCAN": 2.24}, {"member": "3.8 Å into the amorphous Al₂O₃ from interface 2, the N face, (000-1), of Al₀.₂₅Ga₀.₇₅N under Al₂O₃ (started beside O187)", "note": "In HSE06 these atoms have left their sites in the clean stack, by up to 1.6 Å: in charge −1 and −2, O185. The energies and levels of such a charge include that rearrangement. In HSE06's charge −1 the added atom has displaced one of the stack's own, which leaves O185 as the interstitial. In HSE06's charge −2 the added atom has pushed one of the stack's own over 2 Å away. The place given is the added atom's, and the trap may lie several Å from it.", "HSE06": 3.89, "HISS": 4.56, "r²SCAN": 2.43}, {"member": "1.1 Å into the amorphous Al₂O₃ from interface 2, the N face, (000-1), of Al₀.₂₅Ga₀.₇₅N under Al₂O₃ (started beside N11)", "note": "In HSE06 these atoms have left their sites in the clean stack, by up to 3.4 Å: in charge +2 and +1, N11. The energies and levels of such a charge include that rearrangement. In HSE06's charge +1 the added atom has displaced one of the stack's own, which leaves O285 as the interstitial. In HSE06's charge +2 the added atom has pushed one of the stack's own over 2 Å away. The place given is the added atom's, and the trap may lie several Å from it. A cell of twice the area moves HSE06's energy of charge −1 by +0.32 eV, so the values aren't converged to better than that.", "HSE06": 4.61, "HISS": 5.21, "r²SCAN": 3.21}, {"member": "2.4 Å into the Al₀.₂₅Ga₀.₇₅N from interface 2, the N face, (000-1), of Al₀.₂₅Ga₀.₇₅N under Al₂O₃ (started beside N40)", "note": "In HSE06 these atoms have left their sites in the clean stack, by up to 2.7 Å: in charge +2, N35. The energies and levels of such a charge include that rearrangement. In charge +2 and −2 the atoms ended in different forms in HSE06 and r²SCAN, so part of their difference is one of structure. In HSE06's charge +2 the added atom has pushed one of the stack's own over 2 Å away. The place given is the added atom's, and the trap may lie several Å from it.", "HSE06": 6.7, "HISS": 7.44, "r²SCAN": 5.3}, {"member": "4.5 Å into the Al₀.₂₅Ga₀.₇₅N from interface 2, the N face, (000-1), of Al₀.₂₅Ga₀.₇₅N under Al₂O₃ (started beside N67)", "note": "In HSE06 these atoms have left their sites in the clean stack, by up to 2.8 Å: in charge +2 and +1, N70. The energies and levels of such a charge include that rearrangement. In HSE06's charge +2 and +1 the added atom has pushed one of the stack's own over 2 Å away. The place given is the added atom's, and the trap may lie several Å from it.", "HSE06": 7.28, "HISS": 8.1}]}, {"quantity": "the formation energy of charge −1, in eV, with atoms exchanged with their elements and the Fermi level at the valence edge of Al₀.₂₅Ga₀.₇₅N", "methods_and_checks": ["Plane-wave PAW DFT, with waves that fade out about a cutoff of 510 eV and end at 561, the one k-point (¼, ¼, ¼) and 0.01 eV of Gaussian smearing. The meta-GGA r²SCAN and the screened hybrid HSE06 each relaxed all the atoms, at a fixed lattice. Each cell is a periodic stack of 200 to 350 atoms or so, and a charge's images are corrected for in a model of layered dielectrics. Each charge has the lowest form that a search found near that site with the charge kept at the defect. Where a level lies outside the stack's gap, one of its charges is only metastable, and may lie several eV over a form that gives its carrier to the bands. A layer's band edges are calculated apart, in the same functional on a k-mesh, and lined up by the potential at its inner atoms. They are the bulk material's, and lack a thin layer's confinement, though a monolayer's are those of the lone sheet. A crystal's have r²SCAN's shift from spin–orbit coupling, which nothing else has, and a glass's lie in the tails of its bands. Against 10 measured levels of dangling bonds at Si and SiC under SiO₂, HSE06 was 0.58 eV off on average (28% of the gap). That failed our check, as it did no better between like cases than predicting no change. On Si its +1/0 levels were on average 0.31 eV too low (28%), and its 0/−1 levels 0.13 eV too high (12%). On SiC those of a C adatom over a second-layer C, which may not be the measured centre, were 2.01 eV too high (62%). On the hollow site, which was tried afterwards, its +1/0 level was 0.43 eV too low (13%), and its 0/−1 level 0.92 eV too high (28%). Against 46 measured levels of main-group defects in bulk crystals, placed in the middle of such stacks' channels, HSE06 gave a value for 43, and was 0.13 eV off on average (7% of the gap). That missed our marks, but beat predicting no change between like cases. Against 24 measured levels of transition metals placed likewise, HSE06 was 0.18 eV off on average (13% of the gap). That passed our check. Against 9 measured levels in insulators, which are less surely assigned, HSE06 gave a value for 7, and was 0.54 eV off on average (8% of the insulator's calculated gap), mostly too low. That missed our marks, but beat predicting no change between like cases. Against 36 measured valence offsets at insulators, HSE06 was 0.73 eV off on average (36% of their size), mostly too low. That missed our marks, but beat predicting no change between like cases. HSE06's isotropic hyperfine couplings were a median of 22% from 9 measured ones. That missed our marks, but beat predicting no change between like cases. On Al₂O₃ on Al₀.₂₅Ga₀.₇₅N(0001): The disorder of so small a cell leaves a built-in field of about 0.6 V/nm in the film, in HSE06, which shifts its levels with depth. The Al₂O₃ has partly ordered, following the crystal, with its O in five planes, so it is no true glass, though its band edges are taken as the glass's."], "members": [{"member": "5.4 Å into the amorphous Al₂O₃ from interface 1, the Ga face, (0001), of Al₀.₂₅Ga₀.₇₅N under Al₂O₃ (started beside O187)", "note": "In HSE06 these atoms have left their sites in the clean stack, by up to 1.6 Å: in charge −1 and −2, O185. The energies and levels of such a charge include that rearrangement. In HSE06's charge −1 the added atom has displaced one of the stack's own, which leaves O185 as the interstitial. In HSE06's charge −2 the added atom has pushed one of the stack's own over 2 Å away. The place given is the added atom's, and the trap may lie several Å from it.", "HSE06": 2.45, "r²SCAN": 1.48}, {"member": "5.0 Å into the amorphous Al₂O₃ from interface 2, the N face, (000-1), of Al₀.₂₅Ga₀.₇₅N under Al₂O₃ (started beside O184)", "HSE06": 2.6, "HISS": 2.92, "r²SCAN": 1.62}, {"member": "3.4 Å into the amorphous Al₂O₃ from interface 2, the N face, (000-1), of Al₀.₂₅Ga₀.₇₅N under Al₂O₃ (started beside O263)", "note": "In HSE06's charge −1 the added atom has displaced one of the stack's own, which leaves O263 as the interstitial. In a cell of twice the area, charge −2 relaxed to other bonds, which is part of its change there.", "HSE06": 2.41, "HISS": 2.7, "r²SCAN": 1.47}, {"member": "3.4 Å into the amorphous Al₂O₃ from interface 2, the N face, (000-1), of Al₀.₂₅Ga₀.₇₅N under Al₂O₃ (started beside O254)", "note": "In HSE06's charge +2, +1, 0 and −2 the added atom has displaced one of the stack's own, which leaves O243 or O263 as the interstitial. In a cell of twice the area, charge −2 relaxed to other bonds, which is part of its change there.", "HISS": 2.72, "r²SCAN": 1.49}, {"member": "0.8 Å into the amorphous Al₂O₃ from interface 2, the N face, (000-1), of Al₀.₂₅Ga₀.₇₅N under Al₂O₃ (started beside N11)", "note": "In HSE06 these atoms have left their sites in the clean stack, by up to 3.4 Å: in charge +2 and +1, N11. The energies and levels of such a charge include that rearrangement. In HSE06's charge +1 the added atom has displaced one of the stack's own, which leaves O285 as the interstitial. In HSE06's charge +2 the added atom has pushed one of the stack's own over 2 Å away. The place given is the added atom's, and the trap may lie several Å from it. A cell of twice the area moves HSE06's energy of charge −1 by +0.32 eV, so the values aren't converged to better than that.", "HSE06": 3.34, "HISS": 3.48, "r²SCAN": 2.46}, {"member": "1.9 Å into the Al₀.₂₅Ga₀.₇₅N from interface 2, the N face, (000-1), of Al₀.₂₅Ga₀.₇₅N under Al₂O₃ (started beside N40)", "note": "In HSE06 these atoms have left their sites in the clean stack, by up to 2.7 Å: in charge +2, N35. The energies and levels of such a charge include that rearrangement. In charge +2 and −2 the atoms ended in different forms in HSE06 and r²SCAN, so part of their difference is one of structure. In HSE06's charge +2 the added atom has pushed one of the stack's own over 2 Å away. The place given is the added atom's, and the trap may lie several Å from it.", "HSE06": 4.14, "HISS": 4.39, "r²SCAN": 3.25}, {"member": "4.5 Å into the Al₀.₂₅Ga₀.₇₅N from interface 2, the N face, (000-1), of Al₀.₂₅Ga₀.₇₅N under Al₂O₃ (started beside N67)", "note": "In HSE06 these atoms have left their sites in the clean stack, by up to 2.8 Å: in charge +2 and +1, N70. The energies and levels of such a charge include that rearrangement. In HSE06's charge +2 and +1 the added atom has pushed one of the stack's own over 2 Å away. The place given is the added atom's, and the trap may lie several Å from it.", "HSE06": 4.39, "HISS": 4.67}]}, {"quantity": "the level 0/−2, in eV over the valence edge of Al₀.₂₅Ga₀.₇₅N", "methods_and_checks": ["Plane-wave PAW DFT, with waves that fade out about a cutoff of 510 eV and end at 561, the one k-point (¼, ¼, ¼) and 0.01 eV of Gaussian smearing. The meta-GGA r²SCAN and the screened hybrid HSE06 each relaxed all the atoms, at a fixed lattice. Each cell is a periodic stack of 200 to 350 atoms or so, and a charge's images are corrected for in a model of layered dielectrics. Each charge has the lowest form that a search found near that site with the charge kept at the defect. Where a level lies outside the stack's gap, one of its charges is only metastable, and may lie several eV over a form that gives its carrier to the bands. A layer's band edges are calculated apart, in the same functional on a k-mesh, and lined up by the potential at its inner atoms. They are the bulk material's, and lack a thin layer's confinement, though a monolayer's are those of the lone sheet. A crystal's have r²SCAN's shift from spin–orbit coupling, which nothing else has, and a glass's lie in the tails of its bands. Against 10 measured levels of dangling bonds at Si and SiC under SiO₂, HSE06 was 0.58 eV off on average (28% of the gap). That failed our check, as it did no better between like cases than predicting no change. On Si its +1/0 levels were on average 0.31 eV too low (28%), and its 0/−1 levels 0.13 eV too high (12%). On SiC those of a C adatom over a second-layer C, which may not be the measured centre, were 2.01 eV too high (62%). On the hollow site, which was tried afterwards, its +1/0 level was 0.43 eV too low (13%), and its 0/−1 level 0.92 eV too high (28%). Against 46 measured levels of main-group defects in bulk crystals, placed in the middle of such stacks' channels, HSE06 gave a value for 43, and was 0.13 eV off on average (7% of the gap). That missed our marks, but beat predicting no change between like cases. Against 24 measured levels of transition metals placed likewise, HSE06 was 0.18 eV off on average (13% of the gap). That passed our check. Against 9 measured levels in insulators, which are less surely assigned, HSE06 gave a value for 7, and was 0.54 eV off on average (8% of the insulator's calculated gap), mostly too low. That missed our marks, but beat predicting no change between like cases. Against 36 measured valence offsets at insulators, HSE06 was 0.73 eV off on average (36% of their size), mostly too low. That missed our marks, but beat predicting no change between like cases. HSE06's isotropic hyperfine couplings were a median of 22% from 9 measured ones. That missed our marks, but beat predicting no change between like cases. On Al₂O₃ on Al₀.₂₅Ga₀.₇₅N(0001): The disorder of so small a cell leaves a built-in field of about 0.6 V/nm in the film, in HSE06, which shifts its levels with depth. The Al₂O₃ has partly ordered, following the crystal, with its O in five planes, so it is no true glass, though its band edges are taken as the glass's."], "members": [{"member": "in charge 0, 5.2 Å into the amorphous Al₂O₃ from interface 2, the N face, (000-1), of Al₀.₂₅Ga₀.₇₅N under Al₂O₃; in charge −2, 5.2 Å into the amorphous Al₂O₃ from interface 1, the Ga face, (0001), of Al₀.₂₅Ga₀.₇₅N under Al₂O₃ (started beside O263)", "note": "In HSE06's charge −1 the added atom has displaced one of the stack's own, which leaves O263 as the interstitial. In a cell of twice the area, charge −2 relaxed to other bonds, which is part of its change there.", "HSE06": 1.46, "HISS": 1.84, "TASK": 0.61, "r²SCAN": 0.76}, {"member": "in charge 0, 2.9 Å into the amorphous Al₂O₃ from interface 2, the N face, (000-1), of Al₀.₂₅Ga₀.₇₅N under Al₂O₃; in charge −2, 4.9 Å into the amorphous Al₂O₃ from interface 2, the N face, (000-1), of Al₀.₂₅Ga₀.₇₅N under Al₂O₃ (started beside O184)", "HSE06": 1.33, "HISS": 1.7, "TASK": 0.43, "r²SCAN": 0.65}, {"member": "in charge 0, 0.2 Å into the amorphous Al₂O₃ from interface 2, the N face, (000-1), of Al₀.₂₅Ga₀.₇₅N under Al₂O₃; in charge −2, 5.2 Å into the amorphous Al₂O₃ from interface 1, the Ga face, (0001), of Al₀.₂₅Ga₀.₇₅N under Al₂O₃ (started beside O254)", "note": "In HSE06's charge +2, +1, 0 and −2 the added atom has displaced one of the stack's own, which leaves O243 or O263 as the interstitial. In a cell of twice the area, charge −2 relaxed to other bonds, which is part of its change there.", "HSE06": 1.88, "HISS": 2.35, "TASK": 0.97, "r²SCAN": 1.17}, {"member": "in charge 0, 0.0 Å into the Al₀.₂₅Ga₀.₇₅N from interface 2, the N face, (000-1), of Al₀.₂₅Ga₀.₇₅N under Al₂O₃; in charge −2, 1.1 Å into the amorphous Al₂O₃ from interface 2, the N face, (000-1), of Al₀.₂₅Ga₀.₇₅N under Al₂O₃ (started beside N11)", "note": "In HSE06 these atoms have left their sites in the clean stack, by up to 3.4 Å: in charge +2 and +1, N11. The energies and levels of such a charge include that rearrangement. In HSE06's charge +1 the added atom has displaced one of the stack's own, which leaves O285 as the interstitial. In HSE06's charge +2 the added atom has pushed one of the stack's own over 2 Å away. The place given is the added atom's, and the trap may lie several Å from it. A cell of twice the area moves HSE06's energy of charge −1 by +0.32 eV, so the values aren't converged to better than that.", "HSE06": 1.82, "HISS": 2.25, "TASK": 1.14, "r²SCAN": 1.16}, {"member": "in charge 0, 0.2 Å into the amorphous Al₂O₃ from interface 2, the N face, (000-1), of Al₀.₂₅Ga₀.₇₅N under Al₂O₃; in charge −2, 2.4 Å into the Al₀.₂₅Ga₀.₇₅N from interface 2, the N face, (000-1), of Al₀.₂₅Ga₀.₇₅N under Al₂O₃ (started beside N40)", "note": "In HSE06 these atoms have left their sites in the clean stack, by up to 2.7 Å: in charge +2, N35. The energies and levels of such a charge include that rearrangement. In charge +2 and −2 the atoms ended in different forms in HSE06 and r²SCAN, so part of their difference is one of structure. In HSE06's charge +2 the added atom has pushed one of the stack's own over 2 Å away. The place given is the added atom's, and the trap may lie several Å from it.", "HSE06": 3.41, "HISS": 3.93, "TASK": 2.82, "r²SCAN": 2.74}, {"member": "in charge 0, 3.9 Å into the Al₀.₂₅Ga₀.₇₅N from interface 2, the N face, (000-1), of Al₀.₂₅Ga₀.₇₅N under Al₂O₃; in charge −2, 4.5 Å into the Al₀.₂₅Ga₀.₇₅N from interface 2, the N face, (000-1), of Al₀.₂₅Ga₀.₇₅N under Al₂O₃ (started beside N67)", "note": "In HSE06 these atoms have left their sites in the clean stack, by up to 2.8 Å: in charge +2 and +1, N70. The energies and levels of such a charge include that rearrangement. In HSE06's charge +2 and +1 the added atom has pushed one of the stack's own over 2 Å away. The place given is the added atom's, and the trap may lie several Å from it.", "HSE06": 3.18, "HISS": 3.71, "TASK": 2.66, "r²SCAN": 2.54}], "agreement": {"margin": 0.05, "HISS against HSE06": {"on_each_member's_sign": {"agree": 6, "disagree": 0}, "on_each_pair's_order": {"agree": 15, "disagree": 0}, "mean_absolute_difference_as_percent_of_the_mean_size": 20.6, "mean_absolute_difference_in_changes_between_members_as_percent_of_their_mean_size": 8.1}, "TASK against HSE06": {"on_each_member's_sign": {"agree": 6, "disagree": 0}, "on_each_pair's_order": {"agree": 14, "disagree": 1}, "mean_difference": -0.742, "mean_absolute_difference_as_percent_of_the_mean_size": 34.0, "mean_absolute_difference_in_changes_between_members_as_percent_of_their_mean_size": 19.5}, "r²SCAN against HSE06": {"on_each_member's_sign": {"agree": 6, "disagree": 0}, "on_each_pair's_order": {"agree": 14, "disagree": 0, "too_close_to_tell": 1}, "mean_difference": -0.677, "mean_absolute_difference_as_percent_of_the_mean_size": 31.0, "mean_absolute_difference_in_changes_between_members_as_percent_of_their_mean_size": 3.1}}}, {"quantity": "the formation energy of charge 0, in eV, with atoms exchanged with their elements", "methods_and_checks": ["Plane-wave PAW DFT, with waves that fade out about a cutoff of 510 eV and end at 561, the one k-point (¼, ¼, ¼) and 0.01 eV of Gaussian smearing. The meta-GGA r²SCAN and the screened hybrid HSE06 each relaxed all the atoms, at a fixed lattice. Each cell is a periodic stack of 200 to 350 atoms or so, and a charge's images are corrected for in a model of layered dielectrics. Each charge has the lowest form that a search found near that site with the charge kept at the defect. Where a level lies outside the stack's gap, one of its charges is only metastable, and may lie several eV over a form that gives its carrier to the bands. A layer's band edges are calculated apart, in the same functional on a k-mesh, and lined up by the potential at its inner atoms. They are the bulk material's, and lack a thin layer's confinement, though a monolayer's are those of the lone sheet. A crystal's have r²SCAN's shift from spin–orbit coupling, which nothing else has, and a glass's lie in the tails of its bands. Against 10 measured levels of dangling bonds at Si and SiC under SiO₂, HSE06 was 0.58 eV off on average (28% of the gap). That failed our check, as it did no better between like cases than predicting no change. On Si its +1/0 levels were on average 0.31 eV too low (28%), and its 0/−1 levels 0.13 eV too high (12%). On SiC those of a C adatom over a second-layer C, which may not be the measured centre, were 2.01 eV too high (62%). On the hollow site, which was tried afterwards, its +1/0 level was 0.43 eV too low (13%), and its 0/−1 level 0.92 eV too high (28%). Against 46 measured levels of main-group defects in bulk crystals, placed in the middle of such stacks' channels, HSE06 gave a value for 43, and was 0.13 eV off on average (7% of the gap). That missed our marks, but beat predicting no change between like cases. Against 24 measured levels of transition metals placed likewise, HSE06 was 0.18 eV off on average (13% of the gap). That passed our check. Against 9 measured levels in insulators, which are less surely assigned, HSE06 gave a value for 7, and was 0.54 eV off on average (8% of the insulator's calculated gap), mostly too low. That missed our marks, but beat predicting no change between like cases. Against 36 measured valence offsets at insulators, HSE06 was 0.73 eV off on average (36% of their size), mostly too low. That missed our marks, but beat predicting no change between like cases. HSE06's isotropic hyperfine couplings were a median of 22% from 9 measured ones. That missed our marks, but beat predicting no change between like cases. On Al₂O₃ on Al₀.₂₅Ga₀.₇₅N(0001): The disorder of so small a cell leaves a built-in field of about 0.6 V/nm in the film, in HSE06, which shifts its levels with depth. The Al₂O₃ has partly ordered, following the crystal, with its O in five planes, so it is no true glass, though its band edges are taken as the glass's."], "members": [{"member": "5.2 Å into the amorphous Al₂O₃ from interface 2, the N face, (000-1), of Al₀.₂₅Ga₀.₇₅N under Al₂O₃ (started beside O263)", "note": "In HSE06's charge −1 the added atom has displaced one of the stack's own, which leaves O263 as the interstitial. In a cell of twice the area, charge −2 relaxed to other bonds, which is part of its change there.", "HSE06": 0.7, "HISS": 0.57, "r²SCAN": 0.62}, {"member": "2.9 Å into the amorphous Al₂O₃ from interface 2, the N face, (000-1), of Al₀.₂₅Ga₀.₇₅N under Al₂O₃ (started beside O187)", "note": "In HSE06 these atoms have left their sites in the clean stack, by up to 1.6 Å: in charge −1 and −2, O185. The energies and levels of such a charge include that rearrangement. In HSE06's charge −1 the added atom has displaced one of the stack's own, which leaves O185 as the interstitial. In HSE06's charge −2 the added atom has pushed one of the stack's own over 2 Å away. The place given is the added atom's, and the trap may lie several Å from it.", "HSE06": 1.03, "HISS": 0.91, "r²SCAN": 0.94}, {"member": "2.9 Å into the amorphous Al₂O₃ from interface 2, the N face, (000-1), of Al₀.₂₅Ga₀.₇₅N under Al₂O₃ (started beside O184)", "HSE06": 1.03, "HISS": 0.91, "r²SCAN": 0.94}, {"member": "0.2 Å into the amorphous Al₂O₃ from interface 2, the N face, (000-1), of Al₀.₂₅Ga₀.₇₅N under Al₂O₃ (started beside O254)", "note": "In HSE06's charge +2, +1, 0 and −2 the added atom has displaced one of the stack's own, which leaves O243 or O263 as the interstitial. In a cell of twice the area, charge −2 relaxed to other bonds, which is part of its change there.", "HSE06": -0.12, "HISS": -0.42, "r²SCAN": -0.17}, {"member": "0.2 Å into the amorphous Al₂O₃ from interface 2, the N face, (000-1), of Al₀.₂₅Ga₀.₇₅N under Al₂O₃ (started beside N40)", "note": "In HSE06 these atoms have left their sites in the clean stack, by up to 2.7 Å: in charge +2, N35. The energies and levels of such a charge include that rearrangement. In charge +2 and −2 the atoms ended in different forms in HSE06 and r²SCAN, so part of their difference is one of structure. In HSE06's charge +2 the added atom has pushed one of the stack's own over 2 Å away. The place given is the added atom's, and the trap may lie several Å from it.", "HSE06": -0.12, "HISS": -0.42, "r²SCAN": -0.17}, {"member": "0.0 Å into the Al₀.₂₅Ga₀.₇₅N from interface 2, the N face, (000-1), of Al₀.₂₅Ga₀.₇₅N under Al₂O₃ (started beside N11)", "note": "In HSE06 these atoms have left their sites in the clean stack, by up to 3.4 Å: in charge +2 and +1, N11. The energies and levels of such a charge include that rearrangement. In HSE06's charge +1 the added atom has displaced one of the stack's own, which leaves O285 as the interstitial. In HSE06's charge +2 the added atom has pushed one of the stack's own over 2 Å away. The place given is the added atom's, and the trap may lie several Å from it. A cell of twice the area moves HSE06's energy of charge −1 by +0.32 eV, so the values aren't converged to better than that.", "HSE06": 0.96, "HISS": 0.7, "r²SCAN": 0.9}, {"member": "3.9 Å into the Al₀.₂₅Ga₀.₇₅N from interface 2, the N face, (000-1), of Al₀.₂₅Ga₀.₇₅N under Al₂O₃ (started beside N67)", "note": "In HSE06 these atoms have left their sites in the clean stack, by up to 2.8 Å: in charge +2 and +1, N70. The energies and levels of such a charge include that rearrangement. In HSE06's charge +2 and +1 the added atom has pushed one of the stack's own over 2 Å away. The place given is the added atom's, and the trap may lie several Å from it.", "HSE06": 0.91, "HISS": 0.68, "r²SCAN": 0.83}], "agreement": {"margin": 0.05, "all methods": {"on_each_member's_sign": {"agree": 7, "disagree": 0}, "on_each_pair's_order": {"agree": 16, "disagree": 0, "too_close_to_tell": 5}}, "HISS against HSE06": {"on_each_member's_sign": {"agree": 7, "disagree": 0}, "on_each_pair's_order": {"agree": 18, "disagree": 0, "too_close_to_tell": 3}, "mean_difference": -0.209, "mean_absolute_difference_as_percent_of_the_mean_size": 30.0, "mean_absolute_difference_in_changes_between_members_as_percent_of_their_mean_size": 17.1}, "r²SCAN against HSE06": {"on_each_member's_sign": {"agree": 7, "disagree": 0}, "on_each_pair's_order": {"agree": 16, "disagree": 0, "too_close_to_tell": 5}, "mean_difference": -0.0714, "mean_absolute_difference_as_percent_of_the_mean_size": 10.3, "mean_absolute_difference_in_changes_between_members_as_percent_of_their_mean_size": 3.7}}}, {"quantity": "the level −1/−2, in eV over the valence edge of Al₀.₂₅Ga₀.₇₅N", "methods_and_checks": ["Plane-wave PAW DFT, with waves that fade out about a cutoff of 510 eV and end at 561, the one k-point (¼, ¼, ¼) and 0.01 eV of Gaussian smearing. The meta-GGA r²SCAN and the screened hybrid HSE06 each relaxed all the atoms, at a fixed lattice. Each cell is a periodic stack of 200 to 350 atoms or so, and a charge's images are corrected for in a model of layered dielectrics. Each charge has the lowest form that a search found near that site with the charge kept at the defect. Where a level lies outside the stack's gap, one of its charges is only metastable, and may lie several eV over a form that gives its carrier to the bands. A layer's band edges are calculated apart, in the same functional on a k-mesh, and lined up by the potential at its inner atoms. They are the bulk material's, and lack a thin layer's confinement, though a monolayer's are those of the lone sheet. A crystal's have r²SCAN's shift from spin–orbit coupling, which nothing else has, and a glass's lie in the tails of its bands. Against 10 measured levels of dangling bonds at Si and SiC under SiO₂, HSE06 was 0.58 eV off on average (28% of the gap). That failed our check, as it did no better between like cases than predicting no change. On Si its +1/0 levels were on average 0.31 eV too low (28%), and its 0/−1 levels 0.13 eV too high (12%). On SiC those of a C adatom over a second-layer C, which may not be the measured centre, were 2.01 eV too high (62%). On the hollow site, which was tried afterwards, its +1/0 level was 0.43 eV too low (13%), and its 0/−1 level 0.92 eV too high (28%). Against 46 measured levels of main-group defects in bulk crystals, placed in the middle of such stacks' channels, HSE06 gave a value for 43, and was 0.13 eV off on average (7% of the gap). That missed our marks, but beat predicting no change between like cases. Against 24 measured levels of transition metals placed likewise, HSE06 was 0.18 eV off on average (13% of the gap). That passed our check. Against 9 measured levels in insulators, which are less surely assigned, HSE06 gave a value for 7, and was 0.54 eV off on average (8% of the insulator's calculated gap), mostly too low. That missed our marks, but beat predicting no change between like cases. Against 36 measured valence offsets at insulators, HSE06 was 0.73 eV off on average (36% of their size), mostly too low. That missed our marks, but beat predicting no change between like cases. HSE06's isotropic hyperfine couplings were a median of 22% from 9 measured ones. That missed our marks, but beat predicting no change between like cases. On Al₂O₃ on Al₀.₂₅Ga₀.₇₅N(0001): The disorder of so small a cell leaves a built-in field of about 0.6 V/nm in the film, in HSE06, which shifts its levels with depth. The Al₂O₃ has partly ordered, following the crystal, with its O in five planes, so it is no true glass, though its band edges are taken as the glass's."], "members": [{"member": "in charge −1, 5.0 Å into the amorphous Al₂O₃ from interface 2, the N face, (000-1), of Al₀.₂₅Ga₀.₇₅N under Al₂O₃; in charge −2, 4.9 Å into the amorphous Al₂O₃ from interface 2, the N face, (000-1), of Al₀.₂₅Ga₀.₇₅N under Al₂O₃ (started beside O184)", "note": "In HSE06 these two charges are never the lowest together.", "HISS": 1.39, "TASK": 0.52, "r²SCAN": 0.62}, {"member": "in charge −1, 5.4 Å into the amorphous Al₂O₃ from interface 1, the Ga face, (0001), of Al₀.₂₅Ga₀.₇₅N under Al₂O₃; in charge −2, 3.8 Å into the amorphous Al₂O₃ from interface 2, the N face, (000-1), of Al₀.₂₅Ga₀.₇₅N under Al₂O₃ (started beside O187)", "note": "In HSE06 these atoms have left their sites in the clean stack, by up to 1.6 Å: in charge −1 and −2, O185. The energies and levels of such a charge include that rearrangement. In HSE06's charge −1 the added atom has displaced one of the stack's own, which leaves O185 as the interstitial. In HSE06's charge −2 the added atom has pushed one of the stack's own over 2 Å away. The place given is the added atom's, and the trap may lie several Å from it.", "HSE06": 1.43, "HISS": 1.76, "TASK": 0.81, "r²SCAN": 0.94}, {"member": "in charge −1, 3.4 Å into the amorphous Al₂O₃ from interface 2, the N face, (000-1), of Al₀.₂₅Ga₀.₇₅N under Al₂O₃; in charge −2, 5.2 Å into the amorphous Al₂O₃ from interface 1, the Ga face, (0001), of Al₀.₂₅Ga₀.₇₅N under Al₂O₃ (started beside O263)", "note": "In HSE06 these two charges are never the lowest together. In HSE06's charge −1 the added atom has displaced one of the stack's own, which leaves O263 as the interstitial. In a cell of twice the area, charge −2 relaxed to other bonds, which is part of its change there.", "HSE06": 1.21, "HISS": 1.55, "TASK": 0.39, "r²SCAN": 0.66}, {"member": "in charge −1, 3.4 Å into the amorphous Al₂O₃ from interface 2, the N face, (000-1), of Al₀.₂₅Ga₀.₇₅N under Al₂O₃; in charge −2, 5.2 Å into the amorphous Al₂O₃ from interface 1, the Ga face, (0001), of Al₀.₂₅Ga₀.₇₅N under Al₂O₃ (started beside O254)", "note": "In HSE06 these two charges are never the lowest together. In HSE06's charge +2, +1, 0 and −2 the added atom has displaced one of the stack's own, which leaves O243 or O263 as the interstitial. In a cell of twice the area, charge −2 relaxed to other bonds, which is part of its change there.", "HSE06": 1.22, "HISS": 1.56, "TASK": 0.4, "r²SCAN": 0.68}, {"member": "in charge −1, 0.8 Å into the amorphous Al₂O₃ from interface 2, the N face, (000-1), of Al₀.₂₅Ga₀.₇₅N under Al₂O₃; in charge −2, 1.1 Å into the amorphous Al₂O₃ from interface 2, the N face, (000-1), of Al₀.₂₅Ga₀.₇₅N under Al₂O₃ (started beside N11)", "note": "In HSE06 these two charges are never the lowest together. In HSE06 these atoms have left their sites in the clean stack, by up to 3.4 Å: in charge +2 and +1, N11. The energies and levels of such a charge include that rearrangement. In HSE06's charge +1 the added atom has displaced one of the stack's own, which leaves O285 as the interstitial. In HSE06's charge +2 the added atom has pushed one of the stack's own over 2 Å away. The place given is the added atom's, and the trap may lie several Å from it. A cell of twice the area moves HSE06's energy of charge −1 by +0.32 eV, so the values aren't converged to better than that.", "HSE06": 1.27, "HISS": 1.73, "TASK": 0.74, "r²SCAN": 0.76}, {"member": "in charge −1, 1.9 Å into the Al₀.₂₅Ga₀.₇₅N from interface 2, the N face, (000-1), of Al₀.₂₅Ga₀.₇₅N under Al₂O₃; in charge −2, 2.4 Å into the Al₀.₂₅Ga₀.₇₅N from interface 2, the N face, (000-1), of Al₀.₂₅Ga₀.₇₅N under Al₂O₃ (started beside N40)", "note": "In HSE06 these two charges are never the lowest together. In HSE06 these atoms have left their sites in the clean stack, by up to 2.7 Å: in charge +2, N35. The energies and levels of such a charge include that rearrangement. In charge +2 and −2 the atoms ended in different forms in HSE06 and r²SCAN, so part of their difference is one of structure. In HSE06's charge +2 the added atom has pushed one of the stack's own over 2 Å away. The place given is the added atom's, and the trap may lie several Å from it.", "HSE06": 2.56, "HISS": 3.05, "TASK": 2.34, "r²SCAN": 2.05}, {"member": "in charge −1, 4.5 Å into the Al₀.₂₅Ga₀.₇₅N from interface 2, the N face, (000-1), of Al₀.₂₅Ga₀.₇₅N under Al₂O₃; in charge −2, 4.5 Å into the Al₀.₂₅Ga₀.₇₅N from interface 2, the N face, (000-1), of Al₀.₂₅Ga₀.₇₅N under Al₂O₃ (started beside N67)", "note": "In HSE06 these two charges are never the lowest together. In HSE06 these atoms have left their sites in the clean stack, by up to 2.8 Å: in charge +2 and +1, N70. The energies and levels of such a charge include that rearrangement. In HSE06's charge +2 and +1 the added atom has pushed one of the stack's own over 2 Å away. The place given is the added atom's, and the trap may lie several Å from it."}]}, {"quantity": "the level 0/−1, in eV over the valence edge of Al₀.₂₅Ga₀.₇₅N", "methods_and_checks": ["Plane-wave PAW DFT, with waves that fade out about a cutoff of 510 eV and end at 561, the one k-point (¼, ¼, ¼) and 0.01 eV of Gaussian smearing. The meta-GGA r²SCAN and the screened hybrid HSE06 each relaxed all the atoms, at a fixed lattice. Each cell is a periodic stack of 200 to 350 atoms or so, and a charge's images are corrected for in a model of layered dielectrics. Each charge has the lowest form that a search found near that site with the charge kept at the defect. Where a level lies outside the stack's gap, one of its charges is only metastable, and may lie several eV over a form that gives its carrier to the bands. A layer's band edges are calculated apart, in the same functional on a k-mesh, and lined up by the potential at its inner atoms. They are the bulk material's, and lack a thin layer's confinement, though a monolayer's are those of the lone sheet. A crystal's have r²SCAN's shift from spin–orbit coupling, which nothing else has, and a glass's lie in the tails of its bands. Against 10 measured levels of dangling bonds at Si and SiC under SiO₂, HSE06 was 0.58 eV off on average (28% of the gap). That failed our check, as it did no better between like cases than predicting no change. On Si its +1/0 levels were on average 0.31 eV too low (28%), and its 0/−1 levels 0.13 eV too high (12%). On SiC those of a C adatom over a second-layer C, which may not be the measured centre, were 2.01 eV too high (62%). On the hollow site, which was tried afterwards, its +1/0 level was 0.43 eV too low (13%), and its 0/−1 level 0.92 eV too high (28%). Against 46 measured levels of main-group defects in bulk crystals, placed in the middle of such stacks' channels, HSE06 gave a value for 43, and was 0.13 eV off on average (7% of the gap). That missed our marks, but beat predicting no change between like cases. Against 24 measured levels of transition metals placed likewise, HSE06 was 0.18 eV off on average (13% of the gap). That passed our check. Against 9 measured levels in insulators, which are less surely assigned, HSE06 gave a value for 7, and was 0.54 eV off on average (8% of the insulator's calculated gap), mostly too low. That missed our marks, but beat predicting no change between like cases. Against 36 measured valence offsets at insulators, HSE06 was 0.73 eV off on average (36% of their size), mostly too low. That missed our marks, but beat predicting no change between like cases. HSE06's isotropic hyperfine couplings were a median of 22% from 9 measured ones. That missed our marks, but beat predicting no change between like cases. On Al₂O₃ on Al₀.₂₅Ga₀.₇₅N(0001): The disorder of so small a cell leaves a built-in field of about 0.6 V/nm in the film, in HSE06, which shifts its levels with depth. The Al₂O₃ has partly ordered, following the crystal, with its O in five planes, so it is no true glass, though its band edges are taken as the glass's."], "members": [{"member": "in charge 0, 5.2 Å into the amorphous Al₂O₃ from interface 2, the N face, (000-1), of Al₀.₂₅Ga₀.₇₅N under Al₂O₃; in charge −1, 3.4 Å into the amorphous Al₂O₃ from interface 2, the N face, (000-1), of Al₀.₂₅Ga₀.₇₅N under Al₂O₃ (started beside O263)", "note": "In HSE06 these two charges are never the lowest together. In HSE06's charge −1 the added atom has displaced one of the stack's own, which leaves O263 as the interstitial. In a cell of twice the area, charge −2 relaxed to other bonds, which is part of its change there.", "HSE06": 1.71, "HISS": 2.12, "TASK": 0.84, "r²SCAN": 0.86}, {"member": "in charge 0, 2.9 Å into the amorphous Al₂O₃ from interface 2, the N face, (000-1), of Al₀.₂₅Ga₀.₇₅N under Al₂O₃; in charge −1, 5.4 Å into the amorphous Al₂O₃ from interface 1, the Ga face, (0001), of Al₀.₂₅Ga₀.₇₅N under Al₂O₃ (started beside O187)", "note": "In HSE06 these atoms have left their sites in the clean stack, by up to 1.6 Å: in charge −1 and −2, O185. The energies and levels of such a charge include that rearrangement. In HSE06's charge −1 the added atom has displaced one of the stack's own, which leaves O185 as the interstitial. In HSE06's charge −2 the added atom has pushed one of the stack's own over 2 Å away. The place given is the added atom's, and the trap may lie several Å from it.", "HSE06": 1.43, "HISS": 1.89, "TASK": 0.28, "r²SCAN": 0.54}, {"member": "in charge 0, 2.9 Å into the amorphous Al₂O₃ from interface 2, the N face, (000-1), of Al₀.₂₅Ga₀.₇₅N under Al₂O₃; in charge −1, 5.0 Å into the amorphous Al₂O₃ from interface 2, the N face, (000-1), of Al₀.₂₅Ga₀.₇₅N under Al₂O₃ (started beside O184)", "note": "In HSE06 these two charges are never the lowest together.", "HSE06": 1.57, "HISS": 2.0, "TASK": 0.33, "r²SCAN": 0.68}, {"member": "in charge 0, 0.2 Å into the amorphous Al₂O₃ from interface 2, the N face, (000-1), of Al₀.₂₅Ga₀.₇₅N under Al₂O₃; in charge −1, 3.4 Å into the amorphous Al₂O₃ from interface 2, the N face, (000-1), of Al₀.₂₅Ga₀.₇₅N under Al₂O₃ (started beside O254)", "note": "In HSE06 these two charges are never the lowest together. In HSE06's charge +2, +1, 0 and −2 the added atom has displaced one of the stack's own, which leaves O243 or O263 as the interstitial. In a cell of twice the area, charge −2 relaxed to other bonds, which is part of its change there.", "HSE06": 2.54, "HISS": 3.14, "TASK": 1.53, "r²SCAN": 1.66}, {"member": "in charge 0, 0.0 Å into the Al₀.₂₅Ga₀.₇₅N from interface 2, the N face, (000-1), of Al₀.₂₅Ga₀.₇₅N under Al₂O₃; in charge −1, 0.8 Å into the amorphous Al₂O₃ from interface 2, the N face, (000-1), of Al₀.₂₅Ga₀.₇₅N under Al₂O₃ (started beside N11)", "note": "In HSE06 these two charges are never the lowest together. In HSE06 these atoms have left their sites in the clean stack, by up to 3.4 Å: in charge +2 and +1, N11. The energies and levels of such a charge include that rearrangement. In HSE06's charge +1 the added atom has displaced one of the stack's own, which leaves O285 as the interstitial. In HSE06's charge +2 the added atom has pushed one of the stack's own over 2 Å away. The place given is the added atom's, and the trap may lie several Å from it. A cell of twice the area moves HSE06's energy of charge −1 by +0.32 eV, so the values aren't converged to better than that.", "HSE06": 2.38, "HISS": 2.78, "TASK": 1.53, "r²SCAN": 1.56}, {"member": "in charge 0, 0.2 Å into the amorphous Al₂O₃ from interface 2, the N face, (000-1), of Al₀.₂₅Ga₀.₇₅N under Al₂O₃; in charge −1, 1.9 Å into the Al₀.₂₅Ga₀.₇₅N from interface 2, the N face, (000-1), of Al₀.₂₅Ga₀.₇₅N under Al₂O₃ (started beside N40)", "note": "In HSE06 these two charges are never the lowest together. In HSE06 these atoms have left their sites in the clean stack, by up to 2.7 Å: in charge +2, N35. The energies and levels of such a charge include that rearrangement. In charge +2 and −2 the atoms ended in different forms in HSE06 and r²SCAN, so part of their difference is one of structure. In HSE06's charge +2 the added atom has pushed one of the stack's own over 2 Å away. The place given is the added atom's, and the trap may lie several Å from it.", "HSE06": 4.25, "HISS": 4.8, "TASK": 3.29}, {"member": "in charge 0, 3.9 Å into the Al₀.₂₅Ga₀.₇₅N from interface 2, the N face, (000-1), of Al₀.₂₅Ga₀.₇₅N under Al₂O₃; in charge −1, 4.5 Å into the Al₀.₂₅Ga₀.₇₅N from interface 2, the N face, (000-1), of Al₀.₂₅Ga₀.₇₅N under Al₂O₃ (started beside N67)", "note": "In HSE06 these two charges are never the lowest together. In HSE06 these atoms have left their sites in the clean stack, by up to 2.8 Å: in charge +2 and +1, N70. The energies and levels of such a charge include that rearrangement. In HSE06's charge +2 and +1 the added atom has pushed one of the stack's own over 2 Å away. The place given is the added atom's, and the trap may lie several Å from it.", "HSE06": 3.48, "HISS": 3.99, "TASK": 2.9, "r²SCAN": 2.68}]}, {"quantity": "the formation energy of charge +1, in eV, with atoms exchanged with their elements and the Fermi level at the valence edge of Al₀.₂₅Ga₀.₇₅N", "methods_and_checks": ["Plane-wave PAW DFT, with waves that fade out about a cutoff of 510 eV and end at 561, the one k-point (¼, ¼, ¼) and 0.01 eV of Gaussian smearing. The meta-GGA r²SCAN and the screened hybrid HSE06 each relaxed all the atoms, at a fixed lattice. Each cell is a periodic stack of 200 to 350 atoms or so, and a charge's images are corrected for in a model of layered dielectrics. Each charge has the lowest form that a search found near that site with the charge kept at the defect. Where a level lies outside the stack's gap, one of its charges is only metastable, and may lie several eV over a form that gives its carrier to the bands. A layer's band edges are calculated apart, in the same functional on a k-mesh, and lined up by the potential at its inner atoms. They are the bulk material's, and lack a thin layer's confinement, though a monolayer's are those of the lone sheet. A crystal's have r²SCAN's shift from spin–orbit coupling, which nothing else has, and a glass's lie in the tails of its bands. Against 10 measured levels of dangling bonds at Si and SiC under SiO₂, HSE06 was 0.58 eV off on average (28% of the gap). That failed our check, as it did no better between like cases than predicting no change. On Si its +1/0 levels were on average 0.31 eV too low (28%), and its 0/−1 levels 0.13 eV too high (12%). On SiC those of a C adatom over a second-layer C, which may not be the measured centre, were 2.01 eV too high (62%). On the hollow site, which was tried afterwards, its +1/0 level was 0.43 eV too low (13%), and its 0/−1 level 0.92 eV too high (28%). Against 46 measured levels of main-group defects in bulk crystals, placed in the middle of such stacks' channels, HSE06 gave a value for 43, and was 0.13 eV off on average (7% of the gap). That missed our marks, but beat predicting no change between like cases. Against 24 measured levels of transition metals placed likewise, HSE06 was 0.18 eV off on average (13% of the gap). That passed our check. Against 9 measured levels in insulators, which are less surely assigned, HSE06 gave a value for 7, and was 0.54 eV off on average (8% of the insulator's calculated gap), mostly too low. That missed our marks, but beat predicting no change between like cases. Against 36 measured valence offsets at insulators, HSE06 was 0.73 eV off on average (36% of their size), mostly too low. That missed our marks, but beat predicting no change between like cases. HSE06's isotropic hyperfine couplings were a median of 22% from 9 measured ones. That missed our marks, but beat predicting no change between like cases. On Al₂O₃ on Al₀.₂₅Ga₀.₇₅N(0001): The disorder of so small a cell leaves a built-in field of about 0.6 V/nm in the film, in HSE06, which shifts its levels with depth. The Al₂O₃ has partly ordered, following the crystal, with its O in five planes, so it is no true glass, though its band edges are taken as the glass's."], "members": [{"member": "1.4 Å into the amorphous Al₂O₃ from interface 2, the N face, (000-1), of Al₀.₂₅Ga₀.₇₅N under Al₂O₃ (started beside N11)", "note": "In HSE06 these atoms have left their sites in the clean stack, by up to 3.4 Å: in charge +2 and +1, N11. The energies and levels of such a charge include that rearrangement. In HSE06's charge +1 the added atom has displaced one of the stack's own, which leaves O285 as the interstitial. In HSE06's charge +2 the added atom has pushed one of the stack's own over 2 Å away. The place given is the added atom's, and the trap may lie several Å from it. A cell of twice the area moves HSE06's energy of charge −1 by +0.32 eV, so the values aren't converged to better than that.", "HSE06": -0.6, "HISS": -1.29, "r²SCAN": -0.07}, {"member": "0.0 Å into the Al₀.₂₅Ga₀.₇₅N from interface 2, the N face, (000-1), of Al₀.₂₅Ga₀.₇₅N under Al₂O₃ (started beside O254)", "note": "In HSE06's charge +2, +1, 0 and −2 the added atom has displaced one of the stack's own, which leaves O243 or O263 as the interstitial. In a cell of twice the area, charge −2 relaxed to other bonds, which is part of its change there.", "HSE06": -0.69, "HISS": -1.19, "r²SCAN": -0.31}, {"member": "0.3 Å into the Al₀.₂₅Ga₀.₇₅N from interface 2, the N face, (000-1), of Al₀.₂₅Ga₀.₇₅N under Al₂O₃ (started beside N40)", "note": "In HSE06 these atoms have left their sites in the clean stack, by up to 2.7 Å: in charge +2, N35. The energies and levels of such a charge include that rearrangement. In charge +2 and −2 the atoms ended in different forms in HSE06 and r²SCAN, so part of their difference is one of structure. In HSE06's charge +2 the added atom has pushed one of the stack's own over 2 Å away. The place given is the added atom's, and the trap may lie several Å from it.", "HISS": -1.08, "r²SCAN": 0.03}, {"member": "6.2 Å into the Al₀.₂₅Ga₀.₇₅N from interface 2, the N face, (000-1), of Al₀.₂₅Ga₀.₇₅N under Al₂O₃ (started beside N67)", "note": "In HSE06 these atoms have left their sites in the clean stack, by up to 2.8 Å: in charge +2 and +1, N70. The energies and levels of such a charge include that rearrangement. In HSE06's charge +2 and +1 the added atom has pushed one of the stack's own over 2 Å away. The place given is the added atom's, and the trap may lie several Å from it.", "HSE06": -0.22, "HISS": -0.83, "r²SCAN": 0.19}]}, {"quantity": "the level +1/0, in eV over the valence edge of Al₀.₂₅Ga₀.₇₅N", "methods_and_checks": ["Plane-wave PAW DFT, with waves that fade out about a cutoff of 510 eV and end at 561, the one k-point (¼, ¼, ¼) and 0.01 eV of Gaussian smearing. The meta-GGA r²SCAN and the screened hybrid HSE06 each relaxed all the atoms, at a fixed lattice. Each cell is a periodic stack of 200 to 350 atoms or so, and a charge's images are corrected for in a model of layered dielectrics. Each charge has the lowest form that a search found near that site with the charge kept at the defect. Where a level lies outside the stack's gap, one of its charges is only metastable, and may lie several eV over a form that gives its carrier to the bands. A layer's band edges are calculated apart, in the same functional on a k-mesh, and lined up by the potential at its inner atoms. They are the bulk material's, and lack a thin layer's confinement, though a monolayer's are those of the lone sheet. A crystal's have r²SCAN's shift from spin–orbit coupling, which nothing else has, and a glass's lie in the tails of its bands. Against 10 measured levels of dangling bonds at Si and SiC under SiO₂, HSE06 was 0.58 eV off on average (28% of the gap). That failed our check, as it did no better between like cases than predicting no change. On Si its +1/0 levels were on average 0.31 eV too low (28%), and its 0/−1 levels 0.13 eV too high (12%). On SiC those of a C adatom over a second-layer C, which may not be the measured centre, were 2.01 eV too high (62%). On the hollow site, which was tried afterwards, its +1/0 level was 0.43 eV too low (13%), and its 0/−1 level 0.92 eV too high (28%). Against 46 measured levels of main-group defects in bulk crystals, placed in the middle of such stacks' channels, HSE06 gave a value for 43, and was 0.13 eV off on average (7% of the gap). That missed our marks, but beat predicting no change between like cases. Against 24 measured levels of transition metals placed likewise, HSE06 was 0.18 eV off on average (13% of the gap). That passed our check. Against 9 measured levels in insulators, which are less surely assigned, HSE06 gave a value for 7, and was 0.54 eV off on average (8% of the insulator's calculated gap), mostly too low. That missed our marks, but beat predicting no change between like cases. Against 36 measured valence offsets at insulators, HSE06 was 0.73 eV off on average (36% of their size), mostly too low. That missed our marks, but beat predicting no change between like cases. HSE06's isotropic hyperfine couplings were a median of 22% from 9 measured ones. That missed our marks, but beat predicting no change between like cases. On Al₂O₃ on Al₀.₂₅Ga₀.₇₅N(0001): The disorder of so small a cell leaves a built-in field of about 0.6 V/nm in the film, in HSE06, which shifts its levels with depth. The Al₂O₃ has partly ordered, following the crystal, with its O in five planes, so it is no true glass, though its band edges are taken as the glass's."], "members": [{"member": "in charge +1, 1.4 Å into the amorphous Al₂O₃ from interface 2, the N face, (000-1), of Al₀.₂₅Ga₀.₇₅N under Al₂O₃; in charge 0, 0.0 Å into the Al₀.₂₅Ga₀.₇₅N from interface 2, the N face, (000-1), of Al₀.₂₅Ga₀.₇₅N under Al₂O₃ (started beside N11)", "note": "In HSE06 these two charges are never the lowest together. In HSE06 these atoms have left their sites in the clean stack, by up to 3.4 Å: in charge +2 and +1, N11. The energies and levels of such a charge include that rearrangement. In HSE06's charge +1 the added atom has displaced one of the stack's own, which leaves O285 as the interstitial. In HSE06's charge +2 the added atom has pushed one of the stack's own over 2 Å away. The place given is the added atom's, and the trap may lie several Å from it. A cell of twice the area moves HSE06's energy of charge −1 by +0.32 eV, so the values aren't converged to better than that.", "HSE06": 1.56, "HISS": 1.99, "TASK": 0.91, "r²SCAN": 0.96}, {"member": "in charge +1, 0.0 Å into the Al₀.₂₅Ga₀.₇₅N from interface 2, the N face, (000-1), of Al₀.₂₅Ga₀.₇₅N under Al₂O₃; in charge 0, 0.2 Å into the amorphous Al₂O₃ from interface 2, the N face, (000-1), of Al₀.₂₅Ga₀.₇₅N under Al₂O₃ (started beside O254)", "note": "In HSE06's charge +2, +1, 0 and −2 the added atom has displaced one of the stack's own, which leaves O243 or O263 as the interstitial. In a cell of twice the area, charge −2 relaxed to other bonds, which is part of its change there.", "HSE06": 0.57, "HISS": 0.77, "TASK": 0.34, "r²SCAN": 0.13}, {"member": "in charge +1, 0.3 Å into the Al₀.₂₅Ga₀.₇₅N from interface 2, the N face, (000-1), of Al₀.₂₅Ga₀.₇₅N under Al₂O₃; in charge 0, 0.2 Å into the amorphous Al₂O₃ from interface 2, the N face, (000-1), of Al₀.₂₅Ga₀.₇₅N under Al₂O₃ (started beside N40)", "note": "In HSE06 these two charges are never the lowest together. In HSE06 these atoms have left their sites in the clean stack, by up to 2.7 Å: in charge +2, N35. The energies and levels of such a charge include that rearrangement. In charge +2 and −2 the atoms ended in different forms in HSE06 and r²SCAN, so part of their difference is one of structure. In HSE06's charge +2 the added atom has pushed one of the stack's own over 2 Å away. The place given is the added atom's, and the trap may lie several Å from it.", "HSE06": 0.33, "HISS": 0.67, "TASK": 0.02, "r²SCAN": -0.2}, {"member": "in charge +1, 6.2 Å into the Al₀.₂₅Ga₀.₇₅N from interface 2, the N face, (000-1), of Al₀.₂₅Ga₀.₇₅N under Al₂O₃; in charge 0, 3.9 Å into the Al₀.₂₅Ga₀.₇₅N from interface 2, the N face, (000-1), of Al₀.₂₅Ga₀.₇₅N under Al₂O₃ (started beside N67)", "note": "In HSE06 these two charges are never the lowest together. In HSE06 these atoms have left their sites in the clean stack, by up to 2.8 Å: in charge +2 and +1, N70. The energies and levels of such a charge include that rearrangement. In HSE06's charge +2 and +1 the added atom has pushed one of the stack's own over 2 Å away. The place given is the added atom's, and the trap may lie several Å from it.", "HSE06": 1.13, "HISS": 1.51, "TASK": 0.77, "r²SCAN": 0.64}], "agreement": {"margin": 0.05, "HISS against HSE06": {"on_each_member's_sign": {"agree": 4, "disagree": 0}, "on_each_pair's_order": {"agree": 6, "disagree": 0}, "mean_difference": 0.338, "mean_absolute_difference_as_percent_of_the_mean_size": 37.6, "mean_absolute_difference_in_changes_between_members_as_percent_of_their_mean_size": 17.2}, "TASK against HSE06": {"on_each_member's_sign": {"agree": 3, "disagree": 0, "too_close_to_tell": 1}, "on_each_pair's_order": {"agree": 6, "disagree": 0}, "mean_difference": -0.387, "mean_absolute_difference_as_percent_of_the_mean_size": 43.2, "mean_absolute_difference_in_changes_between_members_as_percent_of_their_mean_size": 30.8}, "r²SCAN against HSE06": {"on_each_member's_sign": {"agree": 3, "disagree": 1}, "on_each_pair's_order": {"agree": 6, "disagree": 0}, "mean_difference": -0.515, "mean_absolute_difference_as_percent_of_the_mean_size": 57.4, "mean_absolute_difference_in_changes_between_members_as_percent_of_their_mean_size": 12.2}}}, {"quantity": "the level +2/+1, in eV over the valence edge of Al₀.₂₅Ga₀.₇₅N", "methods_and_checks": ["Plane-wave PAW DFT, with waves that fade out about a cutoff of 510 eV and end at 561, the one k-point (¼, ¼, ¼) and 0.01 eV of Gaussian smearing. The meta-GGA r²SCAN and the screened hybrid HSE06 each relaxed all the atoms, at a fixed lattice. Each cell is a periodic stack of 200 to 350 atoms or so, and a charge's images are corrected for in a model of layered dielectrics. Each charge has the lowest form that a search found near that site with the charge kept at the defect. Where a level lies outside the stack's gap, one of its charges is only metastable, and may lie several eV over a form that gives its carrier to the bands. A layer's band edges are calculated apart, in the same functional on a k-mesh, and lined up by the potential at its inner atoms. They are the bulk material's, and lack a thin layer's confinement, though a monolayer's are those of the lone sheet. A crystal's have r²SCAN's shift from spin–orbit coupling, which nothing else has, and a glass's lie in the tails of its bands. Against 10 measured levels of dangling bonds at Si and SiC under SiO₂, HSE06 was 0.58 eV off on average (28% of the gap). That failed our check, as it did no better between like cases than predicting no change. On Si its +1/0 levels were on average 0.31 eV too low (28%), and its 0/−1 levels 0.13 eV too high (12%). On SiC those of a C adatom over a second-layer C, which may not be the measured centre, were 2.01 eV too high (62%). On the hollow site, which was tried afterwards, its +1/0 level was 0.43 eV too low (13%), and its 0/−1 level 0.92 eV too high (28%). Against 46 measured levels of main-group defects in bulk crystals, placed in the middle of such stacks' channels, HSE06 gave a value for 43, and was 0.13 eV off on average (7% of the gap). That missed our marks, but beat predicting no change between like cases. Against 24 measured levels of transition metals placed likewise, HSE06 was 0.18 eV off on average (13% of the gap). That passed our check. Against 9 measured levels in insulators, which are less surely assigned, HSE06 gave a value for 7, and was 0.54 eV off on average (8% of the insulator's calculated gap), mostly too low. That missed our marks, but beat predicting no change between like cases. Against 36 measured valence offsets at insulators, HSE06 was 0.73 eV off on average (36% of their size), mostly too low. That missed our marks, but beat predicting no change between like cases. HSE06's isotropic hyperfine couplings were a median of 22% from 9 measured ones. That missed our marks, but beat predicting no change between like cases. On Al₂O₃ on Al₀.₂₅Ga₀.₇₅N(0001): The disorder of so small a cell leaves a built-in field of about 0.6 V/nm in the film, in HSE06, which shifts its levels with depth. The Al₂O₃ has partly ordered, following the crystal, with its O in five planes, so it is no true glass, though its band edges are taken as the glass's."], "members": [{"member": "in charge +2, 1.1 Å into the Al₀.₂₅Ga₀.₇₅N from interface 2, the N face, (000-1), of Al₀.₂₅Ga₀.₇₅N under Al₂O₃; in charge +1, 1.4 Å into the amorphous Al₂O₃ from interface 2, the N face, (000-1), of Al₀.₂₅Ga₀.₇₅N under Al₂O₃ (started beside N11)", "note": "In HSE06 these two charges are never the lowest together. In HSE06 these atoms have left their sites in the clean stack, by up to 3.4 Å: in charge +2 and +1, N11. The energies and levels of such a charge include that rearrangement. In HSE06's charge +1 the added atom has displaced one of the stack's own, which leaves O285 as the interstitial. In HSE06's charge +2 the added atom has pushed one of the stack's own over 2 Å away. The place given is the added atom's, and the trap may lie several Å from it. A cell of twice the area moves HSE06's energy of charge −1 by +0.32 eV, so the values aren't converged to better than that.", "HISS": 2.12, "TASK": 1.67, "r²SCAN": 1.29}, {"member": "in charge +2, 0.6 Å into the Al₀.₂₅Ga₀.₇₅N from interface 2, the N face, (000-1), of Al₀.₂₅Ga₀.₇₅N under Al₂O₃; in charge +1, 0.0 Å into the Al₀.₂₅Ga₀.₇₅N from interface 2, the N face, (000-1), of Al₀.₂₅Ga₀.₇₅N under Al₂O₃ (started beside O254)", "note": "In HSE06's charge +2, +1, 0 and −2 the added atom has displaced one of the stack's own, which leaves O243 or O263 as the interstitial. In a cell of twice the area, charge −2 relaxed to other bonds, which is part of its change there.", "HSE06": 0.35, "HISS": 0.76, "TASK": 0.0}, {"member": "in charge +2, 3.5 Å into the Al₀.₂₅Ga₀.₇₅N from interface 2, the N face, (000-1), of Al₀.₂₅Ga₀.₇₅N under Al₂O₃; in charge +1, 0.3 Å into the Al₀.₂₅Ga₀.₇₅N from interface 2, the N face, (000-1), of Al₀.₂₅Ga₀.₇₅N under Al₂O₃ (started beside N40)", "note": "In HSE06 these two charges are never the lowest together. In HSE06 these atoms have left their sites in the clean stack, by up to 2.7 Å: in charge +2, N35. The energies and levels of such a charge include that rearrangement. In charge +2 and −2 the atoms ended in different forms in HSE06 and r²SCAN, so part of their difference is one of structure. In HSE06's charge +2 the added atom has pushed one of the stack's own over 2 Å away. The place given is the added atom's, and the trap may lie several Å from it.", "HSE06": 2.14, "HISS": 2.57, "TASK": 1.79, "r²SCAN": 1.63}, {"member": "in charge +2, 6.2 Å into the Al₀.₂₅Ga₀.₇₅N from interface 2, the N face, (000-1), of Al₀.₂₅Ga₀.₇₅N under Al₂O₃; in charge +1, 6.2 Å into the Al₀.₂₅Ga₀.₇₅N from interface 2, the N face, (000-1), of Al₀.₂₅Ga₀.₇₅N under Al₂O₃ (started beside N67)", "note": "In HSE06 these two charges are never the lowest together. In HSE06 these atoms have left their sites in the clean stack, by up to 2.8 Å: in charge +2 and +1, N70. The energies and levels of such a charge include that rearrangement. In HSE06's charge +2 and +1 the added atom has pushed one of the stack's own over 2 Å away. The place given is the added atom's, and the trap may lie several Å from it."}]}, {"quantity": "the level +2/0, in eV over the valence edge of Al₀.₂₅Ga₀.₇₅N", "methods_and_checks": ["Plane-wave PAW DFT, with waves that fade out about a cutoff of 510 eV and end at 561, the one k-point (¼, ¼, ¼) and 0.01 eV of Gaussian smearing. The meta-GGA r²SCAN and the screened hybrid HSE06 each relaxed all the atoms, at a fixed lattice. Each cell is a periodic stack of 200 to 350 atoms or so, and a charge's images are corrected for in a model of layered dielectrics. Each charge has the lowest form that a search found near that site with the charge kept at the defect. Where a level lies outside the stack's gap, one of its charges is only metastable, and may lie several eV over a form that gives its carrier to the bands. A layer's band edges are calculated apart, in the same functional on a k-mesh, and lined up by the potential at its inner atoms. They are the bulk material's, and lack a thin layer's confinement, though a monolayer's are those of the lone sheet. A crystal's have r²SCAN's shift from spin–orbit coupling, which nothing else has, and a glass's lie in the tails of its bands. Against 10 measured levels of dangling bonds at Si and SiC under SiO₂, HSE06 was 0.58 eV off on average (28% of the gap). That failed our check, as it did no better between like cases than predicting no change. On Si its +1/0 levels were on average 0.31 eV too low (28%), and its 0/−1 levels 0.13 eV too high (12%). On SiC those of a C adatom over a second-layer C, which may not be the measured centre, were 2.01 eV too high (62%). On the hollow site, which was tried afterwards, its +1/0 level was 0.43 eV too low (13%), and its 0/−1 level 0.92 eV too high (28%). Against 46 measured levels of main-group defects in bulk crystals, placed in the middle of such stacks' channels, HSE06 gave a value for 43, and was 0.13 eV off on average (7% of the gap). That missed our marks, but beat predicting no change between like cases. Against 24 measured levels of transition metals placed likewise, HSE06 was 0.18 eV off on average (13% of the gap). That passed our check. Against 9 measured levels in insulators, which are less surely assigned, HSE06 gave a value for 7, and was 0.54 eV off on average (8% of the insulator's calculated gap), mostly too low. That missed our marks, but beat predicting no change between like cases. Against 36 measured valence offsets at insulators, HSE06 was 0.73 eV off on average (36% of their size), mostly too low. That missed our marks, but beat predicting no change between like cases. HSE06's isotropic hyperfine couplings were a median of 22% from 9 measured ones. That missed our marks, but beat predicting no change between like cases. On Al₂O₃ on Al₀.₂₅Ga₀.₇₅N(0001): The disorder of so small a cell leaves a built-in field of about 0.6 V/nm in the film, in HSE06, which shifts its levels with depth. The Al₂O₃ has partly ordered, following the crystal, with its O in five planes, so it is no true glass, though its band edges are taken as the glass's."], "members": [{"member": "in charge +2, 1.1 Å into the Al₀.₂₅Ga₀.₇₅N from interface 2, the N face, (000-1), of Al₀.₂₅Ga₀.₇₅N under Al₂O₃; in charge 0, 0.0 Å into the Al₀.₂₅Ga₀.₇₅N from interface 2, the N face, (000-1), of Al₀.₂₅Ga₀.₇₅N under Al₂O₃ (started beside N11)", "note": "In HSE06 these atoms have left their sites in the clean stack, by up to 3.4 Å: in charge +2 and +1, N11. The energies and levels of such a charge include that rearrangement. In HSE06's charge +1 the added atom has displaced one of the stack's own, which leaves O285 as the interstitial. In HSE06's charge +2 the added atom has pushed one of the stack's own over 2 Å away. The place given is the added atom's, and the trap may lie several Å from it. A cell of twice the area moves HSE06's energy of charge −1 by +0.32 eV, so the values aren't converged to better than that.", "HSE06": 1.65, "HISS": 2.06, "TASK": 1.29, "r²SCAN": 1.13}, {"member": "in charge +2, 3.5 Å into the Al₀.₂₅Ga₀.₇₅N from interface 2, the N face, (000-1), of Al₀.₂₅Ga₀.₇₅N under Al₂O₃; in charge 0, 0.2 Å into the amorphous Al₂O₃ from interface 2, the N face, (000-1), of Al₀.₂₅Ga₀.₇₅N under Al₂O₃ (started beside N40)", "note": "In HSE06 these atoms have left their sites in the clean stack, by up to 2.7 Å: in charge +2, N35. The energies and levels of such a charge include that rearrangement. In charge +2 and −2 the atoms ended in different forms in HSE06 and r²SCAN, so part of their difference is one of structure. In HSE06's charge +2 the added atom has pushed one of the stack's own over 2 Å away. The place given is the added atom's, and the trap may lie several Å from it.", "HSE06": 1.24, "HISS": 1.62, "TASK": 0.9, "r²SCAN": 0.71}, {"member": "in charge +2, 6.2 Å into the Al₀.₂₅Ga₀.₇₅N from interface 2, the N face, (000-1), of Al₀.₂₅Ga₀.₇₅N under Al₂O₃; in charge 0, 3.9 Å into the Al₀.₂₅Ga₀.₇₅N from interface 2, the N face, (000-1), of Al₀.₂₅Ga₀.₇₅N under Al₂O₃ (started beside N67)", "note": "In HSE06 these atoms have left their sites in the clean stack, by up to 2.8 Å: in charge +2 and +1, N70. The energies and levels of such a charge include that rearrangement. In HSE06's charge +2 and +1 the added atom has pushed one of the stack's own over 2 Å away. The place given is the added atom's, and the trap may lie several Å from it.", "HSE06": 1.37, "TASK": 1.01, "r²SCAN": 0.86}]}, {"quantity": "the formation energy of charge +2, in eV, with atoms exchanged with their elements and the Fermi level at the valence edge of Al₀.₂₅Ga₀.₇₅N", "methods_and_checks": ["Plane-wave PAW DFT, with waves that fade out about a cutoff of 510 eV and end at 561, the one k-point (¼, ¼, ¼) and 0.01 eV of Gaussian smearing. The meta-GGA r²SCAN and the screened hybrid HSE06 each relaxed all the atoms, at a fixed lattice. Each cell is a periodic stack of 200 to 350 atoms or so, and a charge's images are corrected for in a model of layered dielectrics. Each charge has the lowest form that a search found near that site with the charge kept at the defect. Where a level lies outside the stack's gap, one of its charges is only metastable, and may lie several eV over a form that gives its carrier to the bands. A layer's band edges are calculated apart, in the same functional on a k-mesh, and lined up by the potential at its inner atoms. They are the bulk material's, and lack a thin layer's confinement, though a monolayer's are those of the lone sheet. A crystal's have r²SCAN's shift from spin–orbit coupling, which nothing else has, and a glass's lie in the tails of its bands. Against 10 measured levels of dangling bonds at Si and SiC under SiO₂, HSE06 was 0.58 eV off on average (28% of the gap). That failed our check, as it did no better between like cases than predicting no change. On Si its +1/0 levels were on average 0.31 eV too low (28%), and its 0/−1 levels 0.13 eV too high (12%). On SiC those of a C adatom over a second-layer C, which may not be the measured centre, were 2.01 eV too high (62%). On the hollow site, which was tried afterwards, its +1/0 level was 0.43 eV too low (13%), and its 0/−1 level 0.92 eV too high (28%). Against 46 measured levels of main-group defects in bulk crystals, placed in the middle of such stacks' channels, HSE06 gave a value for 43, and was 0.13 eV off on average (7% of the gap). That missed our marks, but beat predicting no change between like cases. Against 24 measured levels of transition metals placed likewise, HSE06 was 0.18 eV off on average (13% of the gap). That passed our check. Against 9 measured levels in insulators, which are less surely assigned, HSE06 gave a value for 7, and was 0.54 eV off on average (8% of the insulator's calculated gap), mostly too low. That missed our marks, but beat predicting no change between like cases. Against 36 measured valence offsets at insulators, HSE06 was 0.73 eV off on average (36% of their size), mostly too low. That missed our marks, but beat predicting no change between like cases. HSE06's isotropic hyperfine couplings were a median of 22% from 9 measured ones. That missed our marks, but beat predicting no change between like cases. On Al₂O₃ on Al₀.₂₅Ga₀.₇₅N(0001): The disorder of so small a cell leaves a built-in field of about 0.6 V/nm in the film, in HSE06, which shifts its levels with depth. The Al₂O₃ has partly ordered, following the crystal, with its O in five planes, so it is no true glass, though its band edges are taken as the glass's."], "members": [{"member": "0.6 Å into the Al₀.₂₅Ga₀.₇₅N from interface 2, the N face, (000-1), of Al₀.₂₅Ga₀.₇₅N under Al₂O₃ (started beside O254)", "note": "In HSE06's charge +2, +1, 0 and −2 the added atom has displaced one of the stack's own, which leaves O243 or O263 as the interstitial. In a cell of twice the area, charge −2 relaxed to other bonds, which is part of its change there.", "HSE06": -1.04, "HISS": -1.95}, {"member": "1.1 Å into the Al₀.₂₅Ga₀.₇₅N from interface 2, the N face, (000-1), of Al₀.₂₅Ga₀.₇₅N under Al₂O₃ (started beside N11)", "note": "In HSE06 these atoms have left their sites in the clean stack, by up to 3.4 Å: in charge +2 and +1, N11. The energies and levels of such a charge include that rearrangement. In HSE06's charge +1 the added atom has displaced one of the stack's own, which leaves O285 as the interstitial. In HSE06's charge +2 the added atom has pushed one of the stack's own over 2 Å away. The place given is the added atom's, and the trap may lie several Å from it. A cell of twice the area moves HSE06's energy of charge −1 by +0.32 eV, so the values aren't converged to better than that.", "HSE06": -2.33, "HISS": -3.41, "r²SCAN": -1.36}, {"member": "3.5 Å into the Al₀.₂₅Ga₀.₇₅N from interface 2, the N face, (000-1), of Al₀.₂₅Ga₀.₇₅N under Al₂O₃ (started beside N40)", "note": "In HSE06 these atoms have left their sites in the clean stack, by up to 2.7 Å: in charge +2, N35. The energies and levels of such a charge include that rearrangement. In charge +2 and −2 the atoms ended in different forms in HSE06 and r²SCAN, so part of their difference is one of structure. In HSE06's charge +2 the added atom has pushed one of the stack's own over 2 Å away. The place given is the added atom's, and the trap may lie several Å from it.", "HSE06": -2.59, "HISS": -3.65, "r²SCAN": -1.6}, {"member": "6.2 Å into the Al₀.₂₅Ga₀.₇₅N from interface 2, the N face, (000-1), of Al₀.₂₅Ga₀.₇₅N under Al₂O₃ (started beside N67)", "note": "In HSE06 these atoms have left their sites in the clean stack, by up to 2.8 Å: in charge +2 and +1, N70. The energies and levels of such a charge include that rearrangement. In HSE06's charge +2 and +1 the added atom has pushed one of the stack's own over 2 Å away. The place given is the added atom's, and the trap may lie several Å from it.", "r²SCAN": -0.9}]}]}